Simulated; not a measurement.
{"formula": "Y6UO12", "space_group": "R-3", "property": "elastic stiffness", "method": {"name": "r²SCAN, from the stresses under strains of about 1% with the atoms relaxed, at 0 K", "program": "dft", "known_error": "In our tests of r²SCAN on semiconductors and insulators without moments, the bulk modulus was typically 6% from the measured one (167 crystals), and the shear modulus 4%, mostly too high (57)."}, "notes": ["The constants are the independent ones, in Voigt's notation, with x along a and y in the plane of a and b.", "The first three moduli are a polycrystal's, as Hill's means of Reuss's and Voigt's bounds, and they give the sound speeds and the Debye temperature. The hydrostatic bulk modulus is a single crystal's, in the limit of zero pressure. The minimum conductivity is Cahill's estimate of what vibrations alone would carry in the same solid fully disordered, at high temperature, and isn't the crystal's.", "An elastically stable crystal can still have unstable vibrations.", "The values leave out spin–orbit coupling.", "The remaining notes are on the crystal's structure and ground state.", "Where empty 5f levels set the gap, that in r²SCAN can be far narrower than a hybrid functional's, and we haven't tested it against measurement.", "With spin–orbit coupling a gap in r²SCAN is usually too narrow, so it needn't be nearer the real one than the gap without."], "structure": {"cell": {"a": 9.945, "c": 9.373}, "sites": [["Y", "18f", 0.0376, 0.2511, 0.6417], ["U", "3a", 0, 0, 0], ["O", "18f", 0.03, 0.2205, 0.3978], ["O", "18f", 0.0358, 0.1958, 0.887]], "relaxed_in": "r²SCAN", "starting_structure": "a calculated one from the Materials Project"}, "values": {"bulk_modulus_GPa": 147, "shear_modulus_GPa": 63.0, "young_modulus_GPa": 165, "poisson_ratio": 0.31, "elastically_stable": true, "elastic_constants_GPa": {"C11": 233, "C12": 125, "C13": 89.2, "C33": 249, "C44": 68.7, "C14": -15.0, "C15": 5.3}, "density_g_per_cm3": 5.98, "hydrostatic_bulk_modulus_GPa": 147, "bulk_modulus_bounds_GPa": [147, 147], "shear_modulus_bounds_GPa": [60.3, 65.8], "universal_anisotropy_index": 0.46, "bulk_over_shear_modulus": 2.33, "young_moduli_along_x_y_z_GPa": [150, 150, 204], "linear_compressibilities_along_x_y_z_per_TPa": [2.18, 2.18, 2.46], "longitudinal_sound_speed_km_per_s": 6.21, "transverse_sound_speed_km_per_s": 3.25, "mean_sound_speed_km_per_s": 3.63, "debye_temperature_K": 448, "minimum_lattice_thermal_conductivity_W_per_m_K": 1.2}, "ground_state": {"method": "r²SCAN", "program": "dft", "energy_above_hull_meV_per_atom": 0, "magnetic_order": "none"}, "run_times": {"this_property": ["r²SCAN relaxation in a fixed cell for the elastic constants, 2 runs (19 atoms, 81 k-points): 2.6 min (7 steps) and 5.1 min (5 steps) on 4 vCPUs.", "r²SCAN relaxation in a fixed cell for the elastic constants, 2 runs (19 atoms, 81 k-points): 6 s (1 step) and 37 s (7 steps) on 16 vCPUs (AMD EPYC).", "r²SCAN relaxation in a fixed cell for the elastic constants (19 atoms, 81 k-points, 6 steps): 10 s on one H100 GPU.", "Together these used 42 vCPU-minutes and 10 s of an H100."]}}